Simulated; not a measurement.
{"formula": "LaIrO5", "space_group": "P-1", "property": "altermagnetism and spin splitting", "method": {"name": "r²SCAN", "program": "dft", "known_error": "Its classing of a given order agreed with a second analysis for all 137 antiferromagnets in our tests, so it is as sure as the calculated order and structure."}, "notes": ["These values belong to the calculated collinear order, which may well not be the real one, and another order would have others.", "The values leave out spin–orbit coupling.", "The remaining notes are on the crystal's structure and ground state.", "Without a U, r²SCAN can turn an insulating oxide or halide with moments into a metal.", "r²SCAN can give a metal moments that are too large, or that the real one lacks, and can choose the wrong order."], "caution": "The crystal's structure or ground state is in some doubt; see the notes after the results.", "values": {"is_altermagnet": false, "largest_spin_moment_within_a_sphere_μB": 0.59, "best_other_order_less_best_altermagnet_meV_per_magnetic_atom": -48}, "structure": {"cell": {"a": 5.615, "b": 5.684, "c": 7.522, "alpha": 69.73, "beta": 70.06, "gamma": 71.66}, "sites": [["La", "2i", 0.4409, 0.5568, 0.2487], ["Ir", "1a", 0, 0, 0], ["Ir", "1b", 0, 0, 0.5], ["O", "2i", 0.0112, 0.8665, 0.2823], ["O", "2i", 0.2059, 0.2188, 0.336], ["O", "2i", 0.2488, 0.1767, 0.9385], ["O", "2i", 0.2614, 0.7058, 0.9625], ["O", "2i", 0.2987, 0.7325, 0.5323]], "relaxed_in": "r²SCAN", "starting_structure": "a calculated one from the Alexandria database"}, "ground_state": {"method": "r²SCAN", "program": "dft", "energy_above_hull_meV_per_atom": 147, "magnetic_order": "antiferromagnetic", "kind_of_order_is_decided_in_this_method": false}, "notes_on_the_results": {"notes": ["In the calculated order, spins are parallel out to 3.76 Å, and opposed in all of the Ir1–Ir2 pairs at 5.59 Å and in all of the Ir1–Ir1 pairs at 5.62 Å. An element's sites are numbered as they come in the structure. The real crystal's pattern can be another.", "It isn't an altermagnet, since a translation takes one spin's atoms to the other's, which makes the two spins' bands the same at every k-point. Of the orders that were searched, the best altermagnet lies 48 meV per Ir higher. That compares the best order of each sort on the structure and k-points of the search's rougher runs, and so leaves out what each gains by relaxing.", "The remaining notes are on the crystal's structure and ground state.", "The crystal's relaxation began in space group C2/c with 14 atoms in the primitive cell, and didn't keep that symmetry.", "The magnetic order is undecided, since the lowest states are too close to rank with confidence.", "Against the structure on which the magnetic orders were first compared, the lowest one's relaxation strains the crystal by up to 2.5% and shifts atoms by up to 0.52 Å.", "The ground state leaves out spin–orbit coupling, which is strong on Ir, and can change or remove the moments, and with them the order and any gap.", "A further run with spin–orbit coupling ended with markedly other moments than the ground state's, which may or may not be the coupling's doing."]}}